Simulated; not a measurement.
{"material": "amorphous Ta₂O₅", "defect": "interstitial Zn", "method": "These results are calculated by density functional theory, in the hybrid HSE06 unless a key names another functional. The film is modelled by 6 periodic cells, with no surface, which were chosen from 8 for a low energy and a wide gap. First the learned potential PET-MAD-S 1.6 quenched them from the melt at about 70 K/ps, with springs to keep hot anions from pairing. r²SCAN then aged each by keeping whichever of over 100 local disturbances lowered it, and r²SCAN+rVV10 relaxed it to zero stress. Plain r²SCAN then relaxed its atoms once more. Each site is a random hollow of a cell. The film only relaxes about the defect, and isn't melted or annealed with it, so an impurity that was there during growth may be bonded otherwise. The search can move the defect by a bond or more, and to another place at each charge. Our plane-wave PAW DFT code relaxed each charge at fixed volume and spin, first in r²SCAN (500 eV) from distorted starts and from the neighbouring charges' structures, and then in HSE06 (450 eV) from the best of those, at Γ. Spin–orbit coupling and zero-point motion are left out. Charged cells have Kumagai and Oba's correction, and vertical levels that of Gake et al., both in our own code, with the film's dielectric constants from perturbation theory in r²SCAN, at Γ in one to three of its cells.", "known_error": "In our tests, mostly on vacancies, H and main-group guests in oxides and nitrides, a site's thermodynamic level in HSE06 moved by 0.05 eV in VASP at the same structures (root mean square), by 0.2 in a cell four times as large, and by 0.2 with 60% more starts, which moved a mean of six sites by 0.1. Most hardly moved, and a few by 1 eV or more. Those starts moved HSE06's vertical levels by 0.4 eV, and formation energies in both HSE06 and r²SCAN by 0.2, apart from two sites in Si₃N₄. Where we compared them, HSE06's gaps of such cells lay from about 1.5 eV under measured ones (SiO₂ and AlN) to about 1 over (Nb₂O₅), so whether a level near an edge is in a real film's gap isn't settled.", "check_against_measurements": "In HSE06, eleven vertical levels in amorphous oxides were 0.9 eV from measured absorption, photoemission and detrapping energies (root mean square), which misses our bar of 0.6, though an absorption also has the attraction that these leave out. The error in a change was 1.2 eV, against 2.1 for predicting none. HSE06's thermodynamic levels in two silicate glasses failed against redox potentials in melts: under 80% of pairs were in order, and changes were worse than predicting none. A melt compensates each charge and these cells don't, and the errors follow the defect's charge, by about 1 eV for each unit.", "definitions": "A level is the Fermi level at which two relaxed charges are equal in energy, whatever barrier lies between them. A vertical level keeps the atoms of its first charge, and has no attraction between electron and hole. Each method's edges are its own highest filled and lowest empty levels of the same cell with nothing added. They can be tail states, and they and the film's own traps can lie on the miscoordinated atoms that a fast quench leaves. U is the level at which a charge gains an electron less that at which it loses one. It is given only at sites where every carrier is on or beside the defect, and the spin on the Zn changes in both steps with no bond between anions made or broken, so its mean needn't be the difference of the mean levels. A carrier counts as spread if under about half of it lies in a sphere of 15 atoms' volume. So small a cell can't hold a shallow, hydrogen-like state. A state with no unpaired electron is spin-restricted. Each method has its own state of each charge, which is the lowest that it found, except that one with a spread carrier has to be 0.7 eV lower to count, and one with a carrier trapped elsewhere 0.5 eV. Charges that weren't tried can be lower, as the film itself can trap further carriers. A bond is any contact within 0.45 Å of the covalent radii's sum that no third atom bridges at over 80°. Formation energies have the Fermi level at the method's own valence edge, and exchange atoms with hcp Zn. They leave out what the glass itself gained, where undoing the defect shows a gain. If the Zn held all the change, its formal valence would be the charge.", "charges_tried": ["+2", "+1", "0"], "sites": 6, "levels": [{"charges": "+2/+1", "above_valence_edge_in_hse06_ev": {"mean": 4.44, "standard_deviation": 0.21, "sites": 6}, "below_conduction_edge_in_hse06_ev": {"mean": 0.44, "standard_deviation": 0.18, "sites": 6}, "above_valence_edge_by_site_in_hse06_ev": [4.29, 4.19, 4.51, 4.65, 4.33, 4.69], "above_valence_edge_where_all_carriers_are_on_or_beside_the_defect_in_hse06_ev": {"mean": 4.54, "standard_deviation": 0.22, "sites": 3}, "above_valence_edge_in_r2scan_ev": {"mean": 3.65, "standard_deviation": 0.22, "sites": 6}, "notes_on_hse06": ["At 3 of the 6 sites a carrier lies mainly on the film's atoms beyond the defect's first neighbours at charge +1, in a trap that the film has anyway or that the defect made."]}, {"charges": "+1/0", "above_valence_edge_in_hse06_ev": {"mean": 4.01, "standard_deviation": 0.4, "sites": 6}, "below_conduction_edge_in_hse06_ev": {"mean": 0.87, "standard_deviation": 0.45, "sites": 6}, "above_valence_edge_by_site_in_hse06_ev": [3.97, 4.11, 4.15, 3.63, 4.66, 3.54], "above_valence_edge_where_all_carriers_are_on_or_beside_the_defect_in_hse06_ev": {"mean": 3.71, "standard_deviation": 0.23, "sites": 3}, "above_valence_edge_in_r2scan_ev": {"mean": 3.19, "standard_deviation": 0.34, "sites": 6}, "notes_on_hse06": ["At 3 of the 6 sites a carrier lies mainly on the film's atoms beyond the defect's first neighbours at charge +1, in a trap that the film has anyway or that the defect made."]}, {"charges": "+2/0", "above_valence_edge_in_hse06_ev": {"mean": 4.23, "standard_deviation": 0.15, "sites": 6}, "below_conduction_edge_in_hse06_ev": {"mean": 0.66, "standard_deviation": 0.19, "sites": 6}, "above_valence_edge_by_site_in_hse06_ev": [4.13, 4.15, 4.33, 4.14, 4.49, 4.11], "above_valence_edge_in_r2scan_ev": {"mean": 3.42, "standard_deviation": 0.14, "sites": 6}}], "vertical_levels": [{"from_charge": "+1", "to_charge": "+2", "above_valence_edge_in_hse06_ev": {"mean": 2.7, "standard_deviation": 0.38, "sites": 3}, "below_conduction_edge_in_hse06_ev": {"mean": 2.23, "standard_deviation": 0.46, "sites": 3}, "above_valence_edge_by_site_in_hse06_ev": [2.61, null, null, 2.38, null, 3.12], "notes_on_hse06": ["At 3 of the 6 sites there is no value, as a carrier lay away from the defect, the orbital nearest the gap wasn't the defect's, the changed state wasn't found on it, or a calculation failed. The mean leaves such sites out."]}, {"from_charge": "+1", "to_charge": "0", "above_valence_edge_in_hse06_ev": {"mean": 4.83, "sites": 1}, "below_conduction_edge_in_hse06_ev": {"mean": 0.03, "sites": 1}, "above_valence_edge_by_site_in_hse06_ev": [4.83, null, null, null, null, null], "notes_on_hse06": ["At 5 of the 6 sites there is no value, as a carrier lay away from the defect, the orbital nearest the gap wasn't the defect's, the changed state wasn't found on it, or a calculation failed. The mean leaves such sites out."]}, {"from_charge": "0", "to_charge": "+1", "above_valence_edge_in_hse06_ev": {"mean": 2.03, "standard_deviation": 0.49, "sites": 6}, "below_conduction_edge_in_hse06_ev": {"mean": 2.85, "standard_deviation": 0.51, "sites": 6}, "above_valence_edge_by_site_in_hse06_ev": [2.87, 2.14, 1.66, 1.87, 2.17, 1.47]}], "u_by_charge_in_hse06_ev": {"+1": {"mean": -0.83, "standard_deviation": 0.45, "sites": 3}}, "states_in_hse06": [{"charge": "+2", "sites_where_it_is_the_lowest_of_the_charges_tried_somewhere_in_the_gap": 6, "sites_by_unpaired_electrons": {"0": 6}, "bonds_of_the_added_Zn": {"O": {"mean_number": 3.8, "mean_length_angstrom": 1.99}}, "formation_energy_in_r2scan_ev": {"mean": -5.54, "standard_deviation": 0.33, "sites": 6}}, {"charge": "+1", "sites_by_where_its_carriers_lie": {"on or beside the defect": 3, "some trapped elsewhere in the film": 3}, "sites_where_it_is_the_lowest_of_the_charges_tried_somewhere_in_the_gap": 1, "sites_by_unpaired_electrons": {"1": 6}, "sites_by_element_with_most_spin": {"Ta": 4, "Zn": 2}, "the_guests_spin_and_bonds_are_of": "the 3 of these sites with no carrier elsewhere", "spin_on_the_added_Zn_where_the_state_has_unpaired_electrons": {"mean": 0.37, "standard_deviation": 0.23, "sites": 3}, "bonds_of_the_added_Zn": {"O": {"mean_number": 2.7, "mean_length_angstrom": 1.98}, "Ta": {"mean_number": 0.3, "mean_length_angstrom": 2.78}}, "formation_energy_in_r2scan_ev": {"mean": -1.89, "standard_deviation": 0.35, "sites": 6}}, {"charge": "0", "sites_by_where_its_carriers_lie": {"on or beside the defect": 6}, "sites_where_it_is_the_lowest_of_the_charges_tried_somewhere_in_the_gap": 6, "sites_by_unpaired_electrons": {"0": 6}, "bonds_of_the_added_Zn": {"O": {"mean_number": 1.3, "mean_length_angstrom": 2.11}, "Ta": {"mean_number": 1.2, "mean_length_angstrom": 2.88}}, "formation_energy_in_r2scan_ev": {"mean": 1.3, "standard_deviation": 0.13, "sites": 6}}], "film": {"cells": 6, "atoms_in_a_cell": {"O": 75, "Ta": 30}, "atoms_of_all_its_cells_by_number_of_bonds_in_r2scan": {"O": {"2": 305, "3": 144, "4": 1}, "Ta": {"4": 2, "5": 50, "6": 109, "7": 18, "8": 1}}, "density_in_r2scan_rvv10_g_per_cm3": 7.66, "static_dielectric_constant_in_r2scan": 22.49, "electronic_dielectric_constant_in_r2scan": 4.44, "gap_in_hse06_ev": 4.88, "gap_in_r2scan_ev": 3.78, "cells_found_to_trap_one_hole_stably_with_nothing_added_in_hse06": "6 of 6", "level_of_that_hole_above_valence_edge_in_hse06_ev": {"mean": 1.01, "standard_deviation": 0.08, "sites": 6}, "cells_found_to_trap_one_electron_stably_with_nothing_added_in_hse06": "6 of 6", "level_of_that_electron_above_valence_edge_in_hse06_ev": {"mean": 4.6, "standard_deviation": 0.14, "sites": 6}}, "run_times": ["a batch of r²SCAN relaxations in our DFT code, 105 runs (105 to 106 atoms): 13 to 578 s each on 16 vCPUs (AMD EPYC, Intel Xeon).", "a batch of HSE06 relaxations in our DFT code, 31 runs (105 to 106 atoms): 39 to 807 s each on 16 vCPUs (AMD EPYC).", "a batch of HSE06 single points in our DFT code, 6 runs (106 atoms): 69 to 172 s each on 16 vCPUs (AMD EPYC)."]}